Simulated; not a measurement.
{"formula": "Sc2MgZr4", "space_group": "Cmmm", "property": "optical response and colour of a metal", "method": {"name": "r²SCAN", "program": "dft", "known_error": "In our tests on 21 metals, its reflectance near 633 nm missed the measured one by 4 percentage points in the median, but by 19 to 28 in copper, TiN and AuAl₂, and in an earlier test by 38 in VN."}, "notes": ["The spectrum is that of independent particles, without local fields or spin–orbit coupling. The free electrons' damping isn't calculated, but taken as 0.1 eV. The transitions between bands are smeared by 0.1 eV, and their lifetimes, which would smooth peaks and dips, are left out.", "A reflectance is a flat surface's at normal incidence, and the colour is that of its mirror reflection in daylight. They and ε are means over polarisations. The film is free-standing and has that mean ε, and the sunlight is AM1.5G. The sphere is far smaller than the wavelength, and a value for a range is a mean over photon energy.", "These are the figures of the magnetic order that is given, and can change much with that order. The plasma energy and colour can be far off if the moments are false.", "The lowest plasmon is taken as the first energy at which ε₁ rises through zero with an ε₂ under 2, or under 5 if that zero is sharp. The strongest peak of energy loss can lie far higher. Over 8 eV ε₁ often grazes zero, so the plasmon can be many eV wide, and another zero could have counted. Its energy hasn't been tested against measurement."], "caution": "The crystal's structure or ground state is in some doubt; see the notes after the results.", "values": {"unscreened_plasma_energy_of_free_electrons_eV": 2.84, "least_unscreened_plasma_energy_over_polarisations_eV": 1.93, "polarisation_of_plasmon_and_onset": "along a", "lowest_plasmon_eV": 14.34, "interband_onset_eV": null, "reflectance_percent": {"450 nm": 55, "550 nm": 55, "633 nm": 56, "650 nm": 56}, "permittivity_at_633_nm": {"ε1": -2.9, "ε2": 20}, "interband_ε2": {"0.5 eV": 78, "0.75 eV": 53, "1 eV": 45, "1.25 eV": 32, "1.5 eV": 26, "2 eV": 19, "3 eV": 14, "5 eV": 6.1}, "plasmonic_quality_−ε1/ε2_at_633_nm": 0.15, "colour_CIELAB": {"L*": 79, "a*": 1, "b*": 0, "C*": 1}, "sunlight_absorbed_by_an_opaque_piece_percent": 39, "daylight_through_a_10_nm_film_percent": 24, "width_of_hyperbolic_range_eV": 0.0, "absorption_of_a_small_sphere_in_water_um2_per_um3": {"400 to 700 nm": 16, "700 to 1350 nm": 5.0}, "mean_interband_ε2_from_800_to_2500_nm": 44}, "structure": {"cell": {"a": 3.141, "b": 34.283, "c": 3.106}, "sites": [["Sc", "4i", 0, 0.2065, 0], ["Mg", "2c", 0.5, 0, 0.5], ["Zr", "4i", 0, 0.071, 0], ["Zr", "4j", 0, 0.3622, 0.5]], "relaxed_in": "r²SCAN", "starting_structure": "a calculated one from the Alexandria database"}, "ground_state": {"method": "r²SCAN", "program": "dft", "energy_above_hull_meV_per_atom": 117, "magnetic_order": "ferromagnetic", "kind_of_order_is_decided_in_this_method": false}, "notes_on_the_results": {"notes": ["The free electrons' plasma energy is 2.84 eV (3.2 along a, 1.9 along b and 3.2 along c). The plasmon is given for light polarised along a, where the crystal conducts best. With the transitions between bands, the lowest plasmon lies at 14.34 eV, where that polarisation's ε₁ rises through zero and ε₂, with the free electrons' part, is 0.53.", "For light polarised along a, the ε₂ of the transitions between bands is already over 1 at 0.3 eV, the lowest energy that is looked at, so no onset is given. A clear window, in which it stays under 1 just above the plasmon, is looked for only where the plasmon lies under 5 eV.", "At 633 nm, depending on the polarisation, it reflects 54% along a, 55% along b and 59% along c, a contrast of 5 points.", "The absorption of a small sphere of it in water has no strong, clear peak between 0.5 and 5 eV, but rises to 86 μm² per μm³ by 5 eV. The sphere's plasmon needs ε₁ near −3.5 and a small ε₂.", "From 0.67 eV to 0.85 eV, ε₁ is negative for one polarisation and positive for another, and that is the widest of several such stretches. But to count as hyperbolic it has to be larger in size than ε₂ in both, and no such range is 0.05 eV wide. Within that stretch it comes nearest at 0.76 eV, where ε is −17 + 49i along a, 4.8 + 64i along b and −12 + 49i along c.", "The remaining notes are on the crystal's structure and ground state.", "The magnetic order is undecided, since the lowest states are too close to rank with confidence. DFT often gives a metal weak moments that the real one lacks, so this one's may not be real."]}, "run_times": {"this_property": ["r²SCAN single point with independent-particle optics (7 atoms, 484 k-points, 120 bands, k·p interpolation between the k-points, spin-polarised): 65 s on 16 vCPUs (AMD EPYC)."]}}